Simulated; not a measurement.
{"formula": "CsSnCl3", "space_group": "Pm-3m", "property": "the gap and the moments in a hybrid functional", "method": {"name": "a hybrid functional, starting from the crystal as relaxed in r²SCAN+rVV10", "program": "dft", "settings": {"hybrid": "PBE0"}, "run_in": "PBE0", "as_run": ["The DFT code calculated the crystal as relaxed in r²SCAN+rVV10, with no atom moved, in PBE0, which has 25% exact exchange at every range, with the rest of exchange and correlation from PBE."], "in_general": "Bands and any moments are made self-consistent in the hybrid from the ground state's magnetic order, with atoms held and without spin–orbit coupling. The less a crystal screens, the more exact exchange it needs. In our tests against 125 nonmagnetic solids' measured gaps, HSE06 was mostly nearer where PBE0 gave under 5 eV, which averaged 0.5 too wide. PBE0 was nearer above. Beyond 6.5 eV both fell short. The DFT code gives the levels and the moments, and our own scripts find the band edges among them."}, "notes": ["The DFT code calculated the crystal as relaxed in r²SCAN+rVV10, with no atom moved, in PBE0, which has 25% exact exchange at every range, with the rest of exchange and correlation from PBE."], "structure": {"cell": {"a": 5.521}, "sites": [["Cs", "1a", 0, 0, 0], ["Sn", "1b", 0.5, 0.5, 0.5], ["Cl", "3c", 0, 0.5, 0.5]], "relaxed_in": "r²SCAN+rVV10", "starting_structure": "a calculated one from the Materials Project"}, "values": {"band_gap_by_PBE0_in_eV": 1.62}, "notes_on_the_results": {"notes": ["Band gap (PBE0): 1.62 eV, direct, at R. r²SCAN+rVV10's own gap is 0.81 eV, and direct."]}, "run_times": {"this_calculation": ["PBE0 single point (5 atoms, 5×5×5 k-mesh): 10 s on 16 vCPUs (AMD EPYC).", "PBE0 single point with band energies (5 atoms, 5×5×5 k-mesh, bands at 1 k-point): 22 s on 16 vCPUs (Intel Xeon).", "Together these used 8.5 vCPU-minutes."]}}